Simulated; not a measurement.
{"material": "amorphous Si₆₇H₃₃ at 1.901 g/cm³", "family": "covalent amorphous films", "design": {"base": "Si", "second": "H", "second_percent": 33, "third": null, "third_percent": 0, "fourth": null, "fourth_percent": 0, "packing": 88}, "nominal_atomic_percent": {"H": 33.0, "Si": 67.0}, "method": "One cell of this glass, which learned potentials quenched from the melt and DFT then relaxed. One cell's values scatter about the glass's. Springs hindered gas molecules from forming while it was hot, and where there is Si they also hinder any O from bonding to C or H. The density is an input. So fast a quench leaves far more dangling bonds than a real film has, and the composition may really crystallise or unmix. VASP then calculated the cells in r²SCAN+rVV10 at one k-point, without spin. A cell counts as relaxed if no force is over 0.15 eV/Å. A learned potential proposes how the ions follow a strain or a field, and directions in which it slides are pinned. That can leave one cell's modulus a fifth too high. The moduli are Voigt's averages, an upper bound. Neighbours are counted within 0.4 Å of the sum of their covalent radii but not across four-membered rings, and their means are over the atoms other than hydrogen. The mean bond length averages each kind of bond's median, and leaves out bonds to hydrogen. The formation energy is from the elements' crystals and molecules, whose runs had their own cutoff and k-meshes, with no correction. The electrons' responses are plain r²SCAN's. The spectrum is of independent electrons on a finer mesh, with the empty bands raised by HSE06's shift. The index is at 633 nm, from ε∞ in a finite field, with that spectrum's dispersion. A defect's absorption can pull a cell's index below √ε∞.", "check_against_measurements": {"summary": "Against measurements on deposited films, at their measured densities, this method's mean error, and its root-mean-square error in a change, were: Young's modulus 15% high and 31% (9 cases, and 4 with no value); index 31% high and 76% (10 cases, and 7 with no value); dielectric constant κ 4% low and 23% (13 cases, and 1 with no value). Over amorphous materials of all sorts, they were 1% high and 2% for 50 bond lengths, and 1% high and 13% for 53 coordination numbers. The index did no better than predicting no change. No formation energy or thermal conductivity was compared.", "properties": {"Young's modulus": {"bar": "missed, with an error in a change of 31%, against a bar of 22% and 143% for predicting no change", "least_change_taken_as_resolved": "37%"}, "dielectric constant κ": {"bar": "missed, with an error in a change of 23%, against a bar of 15% and 40% for predicting no change", "least_change_taken_as_resolved": "27%"}, "mean bond length": {"bar": "missed, with an error in a change of 2.7% among films, against a bar of 2% and 22% for predicting no change", "least_change_taken_as_resolved": "4%"}, "mean coordination number": {"bar": "missed, with an error in a change of 13% (15% among films), against a bar of 10% and 69% for predicting no change", "least_change_taken_as_resolved": "17%"}}, "failed": {"refractive index": "an error in a change of 76%, against a bar of 3.5% and 18% for predicting no change"}}, "atoms_in_the_cell": {"H": 44, "Si": 88}, "density_g_per_cm3": 1.901, "youngs_modulus_gpa": 65.439, "mean_coordination": 4.0, "mean_bond_length_angstrom": 2.361, "formation_energy_ev_per_atom": 0.183, "pressure_gpa": 0.08, "bulk_modulus_gpa": 39.819, "shear_modulus_gpa": 26.686, "failures": [], "structure_from_the_learned_potential": {"cubic_cell_side_angstrom": 13.001, "positions_angstrom": {"H": [[4.211, 2.783, 2.832], [9.623, 3.127, 7.398], [1.89, 8.652, 4.265], [1.862, 0.621, 5.516], [2.329, 5.244, 1.069], [4.67, 7.881, 2.831], [1.287, 4.441, 4.58], [10.515, 3.911, 4.542], [5.749, 9.542, 6.885], [3.838, 5.476, 5.934], [3.339, 2.497, 5.567], [5.548, 10.342, 2.811], [12.706, 7.546, 5.871], [3.685, 0.104, 1.214], [10.623, 8.268, 6.482], [4.273, 10.787, 4.787], [2.182, 2.503, 2.155], [1.875, 11.116, 5.471], [6.43, 5.279, 3.496], [12.296, 5.867, 4.283], [9.116, 5.431, 4.083], [2.275, 12.076, 3.007], [7.017, 7.533, 7.192], [12.579, 1.997, 7.092], [9.34, 9.789, 7.649], [5.801, 11.069, 0.803], [5.526, 2.175, 9.695], [0.207, 0.026, 3.781], [7.643, 8.935, 5.759], [7.066, 5.665, 6.209], [4.493, 0.449, 5.896], [8.247, 11.567, 1.592], [9.485, 6.523, 7.009], [9.706, 12.353, 7.705], [11.688, 9.239, 4.941], [6.027, 3.211, 4.661], [12.481, 12.551, 5.968], [3.481, 9.164, 12.834], [7.233, 9.805, 0.557], [3.433, 10.585, 1.546], [4.771, 12.579, 3.243], [8.098, 3.216, 2.794], [3.219, 7.977, 5.703], [5.361, 2.962, 11.638]], "Si": [[8.194, 6.933, 12.553], [6.657, 12.077, 7.242], [10.3, 9.712, 6.494], [2.608, 5.12, 10.693], [1.884, 6.565, 0.531], [2.09, 10.953, 2.054], [1.068, 9.23, 3.174], [4.966, 11.92, 8.892], [8.642, 1.398, 0.625], [2.186, 3.22, 12.03], [6.593, 4.62, 7.162], [0.435, 7.23, 7.127], [11.654, 8.508, 0.421], [11.309, 3.676, 12.707], [10.419, 0.932, 3.99], [0.256, 7.564, 1.792], [2.477, 1.951, 8.474], [5.297, 11.345, 3.869], [8.535, 9.749, 4.888], [5.178, 10.402, 10.698], [0.39, 4.947, 7.503], [7.907, 12.746, 12.137], [8.56, 3.191, 10.279], [10.401, 7.292, 11.814], [9.987, 11.213, 11.884], [4.365, 2.502, 12.647], [9.662, 6.353, 8.479], [12.773, 0.747, 0.773], [10.312, 3.076, 8.733], [2.487, 8.28, 6.969], [10.58, 0.565, 1.687], [8.08, 0.978, 4.488], [12.219, 3.847, 1.923], [10.327, 8.279, 9.668], [1.095, 2.694, 1.154], [8.823, 8.407, 2.948], [7.282, 11.753, 5.0], [10.612, 0.116, 10.719], [7.36, 8.448, 1.127], [6.087, 8.473, 7.856], [0.911, 6.526, 11.432], [8.524, 12.111, 8.595], [4.279, 5.271, 7.35], [7.721, 5.145, 9.191], [0.462, 3.596, 5.504], [5.829, 11.762, 12.499], [9.559, 6.151, 2.858], [8.404, 0.821, 10.169], [0.834, 8.828, 10.748], [1.578, 10.471, 6.782], [8.928, 10.164, 10.029], [9.019, 3.45, 12.615], [12.067, 10.161, 3.834], [5.335, 7.372, 1.59], [2.699, 11.465, 8.517], [12.514, 8.624, 8.825], [4.067, 0.219, 12.776], [11.814, 5.484, 11.266], [6.877, 8.969, 9.97], [4.119, 7.376, 8.467], [6.83, 2.651, 5.787], [12.148, 1.705, 8.497], [0.766, 2.161, 10.281], [5.533, 1.05, 6.789], [9.688, 11.479, 1.199], [11.579, 2.98, 4.085], [12.087, 12.407, 4.543], [2.815, 10.148, 10.475], [12.308, 10.58, 7.561], [2.452, 4.299, 8.515], [11.518, 5.005, 8.958], [8.284, 5.191, 1.041], [12.174, 12.446, 9.052], [3.797, 7.708, 12.881], [0.722, 11.679, 0.299], [1.372, 12.934, 9.765], [7.331, 1.971, 2.455], [12.371, 10.202, 12.078], [11.938, 5.973, 2.84], [2.32, 12.11, 11.702], [6.145, 5.198, 2.032], [5.253, 3.034, 1.8], [10.579, 9.604, 2.13], [2.061, 1.964, 6.118], [4.654, 1.257, 8.912], [12.035, 1.623, 11.78], [4.358, 6.7, 10.803], [6.734, 6.694, 10.712]]}}, "structure_relaxed_by_dft": {"cubic_cell_side_angstrom": 13.001, "positions_angstrom": {"H": [[4.2, 2.85, 2.852], [9.59, 3.155, 7.398], [1.882, 8.564, 4.282], [1.784, 0.535, 5.583], [2.384, 5.227, 1.087], [4.697, 7.904, 2.778], [1.303, 4.396, 4.589], [10.501, 3.968, 4.556], [5.748, 9.548, 6.841], [3.821, 5.449, 5.913], [3.286, 2.418, 5.639], [5.581, 10.252, 2.834], [12.702, 7.513, 5.877], [3.608, 0.146, 1.254], [10.655, 8.277, 6.481], [4.25, 10.847, 4.753], [2.187, 2.445, 2.139], [1.858, 11.11, 5.443], [6.454, 5.322, 3.475], [12.308, 5.88, 4.256], [9.1, 5.439, 4.058], [2.291, 12.065, 3.046], [7.045, 7.533, 7.184], [12.489, 1.941, 7.081], [9.35, 9.874, 7.612], [5.808, 11.062, 0.844], [5.48, 2.149, 9.734], [0.172, 0.055, 3.737], [7.701, 8.935, 5.761], [7.033, 5.664, 6.167], [4.479, 0.432, 5.919], [8.289, 11.582, 1.769], [9.53, 6.583, 7.007], [9.701, 12.452, 7.7], [11.755, 9.234, 4.965], [5.961, 3.23, 4.659], [12.49, 12.546, 5.959], [3.487, 9.175, 12.811], [7.295, 9.839, 0.485], [3.494, 10.607, 1.549], [4.853, 12.552, 3.126], [8.086, 3.266, 2.83], [3.235, 7.977, 5.71], [5.392, 2.944, 11.665]], "Si": [[8.225, 6.949, 12.522], [6.672, 12.063, 7.238], [10.334, 9.728, 6.481], [2.631, 5.103, 10.687], [1.918, 6.54, 0.535], [2.144, 10.939, 2.079], [1.117, 9.199, 3.176], [4.964, 11.889, 8.887], [8.611, 1.402, 0.63], [2.164, 3.214, 12.034], [6.594, 4.623, 7.148], [0.435, 7.214, 7.142], [11.721, 8.58, 0.35], [11.319, 3.647, 12.696], [10.402, 0.946, 3.997], [0.274, 7.576, 1.751], [2.452, 1.909, 8.499], [5.316, 11.325, 3.827], [8.574, 9.753, 4.871], [5.181, 10.399, 10.726], [0.399, 4.92, 7.506], [7.819, 12.795, 12.124], [8.533, 3.225, 10.268], [10.441, 7.3, 11.824], [9.733, 11.297, 11.945], [4.365, 2.496, 12.652], [9.687, 6.395, 8.48], [12.777, 0.678, 0.79], [10.281, 3.093, 8.735], [2.485, 8.28, 6.968], [10.566, 0.567, 1.684], [8.057, 0.981, 4.491], [12.228, 3.839, 1.926], [10.349, 8.316, 9.698], [1.084, 2.652, 1.156], [8.849, 8.42, 2.916], [7.289, 11.737, 4.996], [10.536, 0.103, 10.744], [7.398, 8.487, 1.074], [6.097, 8.481, 7.819], [0.947, 6.506, 11.436], [8.53, 12.162, 8.599], [4.271, 5.255, 7.329], [7.734, 5.175, 9.162], [0.45, 3.564, 5.506], [5.79, 11.769, 12.54], [9.564, 6.154, 2.833], [8.328, 0.879, 10.168], [0.874, 8.801, 10.778], [1.573, 10.475, 6.765], [8.922, 10.193, 10.029], [9.017, 3.45, 12.601], [12.114, 10.151, 3.843], [5.372, 7.402, 1.539], [2.691, 11.456, 8.513], [12.544, 8.617, 8.851], [4.037, 0.225, 12.821], [11.841, 5.473, 11.271], [6.881, 8.991, 9.939], [4.134, 7.379, 8.44], [6.78, 2.65, 5.772], [12.099, 1.696, 8.509], [0.733, 2.134, 10.281], [5.53, 1.032, 6.803], [9.703, 11.453, 1.27], [11.547, 3.008, 4.1], [12.079, 12.41, 4.532], [2.828, 10.146, 10.493], [12.321, 10.58, 7.577], [2.469, 4.267, 8.515], [11.524, 5.001, 8.956], [8.307, 5.207, 1.011], [12.155, 12.411, 9.123], [3.806, 7.716, 12.849], [0.717, 11.594, 0.337], [1.352, 12.873, 9.809], [7.32, 2.017, 2.461], [12.367, 10.272, 11.941], [11.944, 5.986, 2.808], [2.311, 12.095, 11.751], [6.171, 5.23, 2.005], [5.237, 3.074, 1.806], [10.655, 9.586, 2.127], [1.987, 1.89, 6.162], [4.639, 1.216, 8.935], [12.015, 1.55, 11.808], [4.369, 6.707, 10.769], [6.747, 6.716, 10.686]]}}, "run_times": ["melt and quenches on learned NEPs in LAMMPS, and an anneal on PET-MAD-S 1.6, 6 runs (128 to 132 atoms): 7,434 to 8,488 s each on 4 vCPUs (AMD EPYC).", "r²SCAN+rVV10 relaxation in VASP, 6 runs (128 to 132 atoms): 387 to 1,343 s each on 16 vCPUs (AMD EPYC, Intel Xeon).", "r²SCAN response to a field in VASP, 3 runs (128 to 132 atoms): 554 to 1,686 s each on 16 vCPUs (AMD EPYC, Intel Xeon).", "r²SCAN+rVV10 force constants in VASP, 3 runs (128 to 132 atoms): 278 to 1,296 s each on 16 vCPUs (AMD EPYC, Intel Xeon).", "r²SCAN+rVV10 elastic constants in VASP, 6 runs (128 to 132 atoms): 697 to 3,019 s each on 16 vCPUs (AMD EPYC).", "HSE06 levels in VASP, 4 runs (128 to 132 atoms): 87 to 153 s each on 16 vCPUs (AMD EPYC).", "r²SCAN optical spectrum in VASP, 4 runs (128 to 132 atoms): 312 to 379 s each on 16 vCPUs (AMD EPYC).", "r²SCAN response to a field in VASP (again, by damped steps, as the Born charges had missed their sum rule) (132 atoms): 3,587 s on 16 vCPUs (AMD EPYC).", "r²SCAN response to a field in VASP, with no result: 95 s on 16 vCPUs (AMD EPYC)."]}